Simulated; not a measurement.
{"series": "The ions of M(C2H4)(CO)3, in the gas", "what_changes": "the central atom, M", "about": "These values are gathered from the members' own records, and the series may have further members that aren't given here. A pair of members is compared in the methods that have both. The methods disagree on it if two put it in opposite orders, each by more than any stated margin, and it's otherwise too close to tell if one is within that margin. Signs are counted likewise. A percentage is null where the mean size is within the margin. Agreement between methods doesn't show that they're right.", "quantities": [{"quantity": "the vertical ionisation energy, in eV", "methods_and_checks": ["Single points in PySCF, in a triple-zeta basis with diffuse functions (quadruple zeta for CCSD(T)), on ωB97X-D3(BJ) structures, with a shared spin–orbit shift and, unless the value is vertical, zero-point energy. A member may never have been made. The check that follows covers only the members that are marked as within it. On 24 measured vertical ionisation energies of transition metals' compounds (d⁰ and d¹⁰ halides and oxides, metallocenes and two carbonyls), ωB97M-V is off by a mean of 0.22 eV (2.3%), which passes the limit of 5% that was set beforehand, as do its trends."], "members": [{"member": "Mo(C2H4)(CO)3", "ωB97M-V": 7.62, "PBE0-D3(BJ)": 7.84, "r²SCAN-D4": 7.91, "B2GP-PLYP-D3(BJ)": 7.98, "CCSD(T)": 7.83}, {"member": "Fe(C2H4)(CO)3", "note": "The methods disagree on the spin of Fe(C2H4)(CO)3: the singlet is lower in B2GP-PLYP-D3(BJ), by up to 1.22 eV. The relaxed Fe(C2H4)(CO)3 is taken as the triplet in every method. In the reference determinant of B2GP-PLYP-D3(BJ), Fe(C2H4)(CO)3 is a mixture of spins (⟨S²⟩ is 2.67, against 2.00 for a pure triplet), which makes B2GP-PLYP-D3(BJ) less sure.", "ωB97M-V": 7.29, "PBE0-D3(BJ)": 7.51, "r²SCAN-D4": 7.95, "B2GP-PLYP-D3(BJ)": 7.35}, {"member": "Ru(C2H4)(CO)3", "ωB97M-V": 7.98, "PBE0-D3(BJ)": 8.11, "r²SCAN-D4": 8.18, "B2GP-PLYP-D3(BJ)": 8.39}, {"member": "Ni(C2H4)(CO)3", "note": "The double hybrid lies 1.46 eV outside the other functionals' range for this value. Either side may be wrong, as where one determinant describes a species badly.", "ωB97M-V": 7.7, "PBE0-D3(BJ)": 7.82, "r²SCAN-D4": 8.31, "B2GP-PLYP-D3(BJ)": 9.77}, {"member": "Pt(C2H4)(CO)3", "ωB97M-V": 8.5, "PBE0-D3(BJ)": 8.56, "r²SCAN-D4": 8.58, "B2GP-PLYP-D3(BJ)": 8.73}], "agreement": {"margin": 0.05, "all methods": {"on_each_member's_sign": {"agree": 5, "disagree": 0}, "on_each_pair's_order": {"agree": 6, "disagree": 2, "too_close_to_tell": 2}}, "PBE0-D3(BJ) against ωB97M-V": {"on_each_member's_sign": {"agree": 5, "disagree": 0}, "on_each_pair's_order": {"agree": 9, "disagree": 0, "too_close_to_tell": 1}, "mean_difference": 0.15, "mean_absolute_difference_as_percent_of_the_mean_size": 1.9, "mean_absolute_difference_in_changes_between_members_as_percent_of_their_mean_size": 15.1}, "r²SCAN-D4 against ωB97M-V": {"on_each_member's_sign": {"agree": 5, "disagree": 0}, "on_each_pair's_order": {"agree": 8, "disagree": 1, "too_close_to_tell": 1}, "mean_difference": 0.368, "mean_absolute_difference_as_percent_of_the_mean_size": 4.7, "mean_absolute_difference_in_changes_between_members_as_percent_of_their_mean_size": 56.5}, "B2GP-PLYP-D3(BJ) against ωB97M-V": {"on_each_member's_sign": {"agree": 5, "disagree": 0}, "on_each_pair's_order": {"agree": 8, "disagree": 2}, "mean_difference": 0.626, "mean_absolute_difference_as_percent_of_the_mean_size": 8.0, "mean_absolute_difference_in_changes_between_members_as_percent_of_their_mean_size": 151.1}}}, {"quantity": "the adiabatic ionisation energy, in eV", "methods_and_checks": ["Single points in PySCF, in a triple-zeta basis with diffuse functions (quadruple zeta for CCSD(T)), on ωB97X-D3(BJ) structures, with a shared spin–orbit shift and, unless the value is vertical, zero-point energy. A member may never have been made. Each ion has the lowest form that any start reached. Other isomers weren't searched for, and may lie lower. The check that follows covers only the members that are marked as within it. On 23 measured adiabatic ionisation energies of transition metals' compounds (small oxides, carbonyls, Cp compounds and three monofluorides), ωB97M-V is off by a mean of 0.22 eV (2.9%), which passes the limit of 5% that was set beforehand, as do its trends."], "members": [{"member": "Mo(C2H4)(CO)3", "ωB97M-V": 7.25, "PBE0-D3(BJ)": 7.61, "r²SCAN-D4": 7.75, "B2GP-PLYP-D3(BJ)": 7.74, "CCSD(T)": 7.57}, {"member": "Fe(C2H4)(CO)3", "note": "The methods disagree on the spin of Fe(C2H4)(CO)3: the singlet is lower in B2GP-PLYP-D3(BJ), by up to 1.22 eV. The relaxed Fe(C2H4)(CO)3 is taken as the triplet in every method. The methods disagree on the spin of Fe(C2H4)(CO)3⁺: the doublet is lower in r²SCAN-D4 and B2GP-PLYP-D3(BJ), by up to 0.33 eV. The relaxed Fe(C2H4)(CO)3⁺ is taken as the quartet in every method. Its own record has more doubts.", "ωB97M-V": 6.47, "PBE0-D3(BJ)": 6.92, "r²SCAN-D4": 7.66, "B2GP-PLYP-D3(BJ)": 6.82}, {"member": "Ru(C2H4)(CO)3", "note": "ωB97M-V lies 0.33 eV outside the other functionals' range for this value, so the main value is unsure. In smaller compounds of transition metals where it did so, CCSD(T) usually lay towards the others.", "ωB97M-V": 6.96, "PBE0-D3(BJ)": 7.28, "r²SCAN-D4": 7.49, "B2GP-PLYP-D3(BJ)": 7.6}, {"member": "Ni(C2H4)(CO)3", "note": "The double hybrid lies 1.31 eV outside the other functionals' range for this value. Either side may be wrong, as where one determinant describes a species badly. ", "ωB97M-V": 7.17, "PBE0-D3(BJ)": 7.44, "r²SCAN-D4": 8.2, "B2GP-PLYP-D3(BJ)": 9.51}, {"member": "Pt(C2H4)(CO)3", "ωB97M-V": 7.71, "PBE0-D3(BJ)": 7.75, "r²SCAN-D4": 7.83, "B2GP-PLYP-D3(BJ)": 7.93}], "agreement": {"margin": 0.05, "all methods": {"on_each_member's_sign": {"agree": 5, "disagree": 0}, "on_each_pair's_order": {"agree": 7, "disagree": 3}}, "PBE0-D3(BJ) against ωB97M-V": {"on_each_member's_sign": {"agree": 5, "disagree": 0}, "on_each_pair's_order": {"agree": 10, "disagree": 0}, "mean_difference": 0.288, "mean_absolute_difference_as_percent_of_the_mean_size": 4.0, "mean_absolute_difference_in_changes_between_members_as_percent_of_their_mean_size": 32.9}, "r²SCAN-D4 against ωB97M-V": {"on_each_member's_sign": {"agree": 5, "disagree": 0}, "on_each_pair's_order": {"agree": 7, "disagree": 3}, "mean_difference": 0.674, "mean_absolute_difference_as_percent_of_the_mean_size": 9.5, "mean_absolute_difference_in_changes_between_members_as_percent_of_their_mean_size": 96.4}, "B2GP-PLYP-D3(BJ) against ωB97M-V": {"on_each_member's_sign": {"agree": 5, "disagree": 0}, "on_each_pair's_order": {"agree": 8, "disagree": 2}, "mean_difference": 0.808, "mean_absolute_difference_as_percent_of_the_mean_size": 11.4, "mean_absolute_difference_in_changes_between_members_as_percent_of_their_mean_size": 163.5}}}, {"quantity": "the adiabatic electron affinity, in eV", "methods_and_checks": ["Single points in PySCF, in a triple-zeta basis with diffuse functions (quadruple zeta for CCSD(T)), on ωB97X-D3(BJ) structures, with a shared spin–orbit shift and, unless the value is vertical, zero-point energy. A member may never have been made. Each ion has the lowest form that any start reached. Other isomers weren't searched for, and may lie lower. The check that follows covers only the members that are marked as within it. On 36 measured adiabatic electron affinities of transition metals' compounds (mostly oxides and carbonyls, with only two halides), ωB97M-V is off by a mean of 0.20 eV (9.8%), which passes the limit of 12% that was set beforehand, as do its trends."], "members": [{"member": "Mo(C2H4)(CO)3", "ωB97M-V": 1.45, "PBE0-D3(BJ)": 1.61, "r²SCAN-D4": 1.71, "B2GP-PLYP-D3(BJ)": 1.59, "CCSD(T)": 1.6}, {"member": "Fe(C2H4)(CO)3", "note": "The methods disagree on the spin of Fe(C2H4)(CO)3: the singlet is lower in B2GP-PLYP-D3(BJ), by up to 1.22 eV. The relaxed Fe(C2H4)(CO)3 is taken as the triplet in every method. In B2GP-PLYP-D3(BJ) the adiabatic affinity is above the vertical detachment energy, by up to 0.86 eV in electronic energy, which a method's own lowest structures and states couldn't give. These are single points on ωB97X-D3(BJ)'s, so at least one of the two values is poor there. Its own record has more doubts.", "ωB97M-V": 1.77, "PBE0-D3(BJ)": 1.98, "r²SCAN-D4": 2.32, "B2GP-PLYP-D3(BJ)": 2.03}, {"member": "Ru(C2H4)(CO)3", "ωB97M-V": 1.54, "PBE0-D3(BJ)": 1.66, "r²SCAN-D4": 1.79, "B2GP-PLYP-D3(BJ)": 1.72}, {"member": "Ni(C2H4)(CO)3", "note": "Ni(C2H4)(CO)3⁻ has 2 stretched or broken Ni–C bonds (3.79, 4.04 Å). Without the long bonds, its pieces are C3NiO3 (Hirshfeld charge -0.94) and C2H4 (Hirshfeld charge -0.06). So this value isn't comparable with an intact ion's. In the reference determinant of B2GP-PLYP-D3(BJ), Ni(C2H4)(CO)3⁻ is a mixture of spins (⟨S²⟩ is 1.00, against 0.75 for a pure doublet), which makes B2GP-PLYP-D3(BJ) less sure.", "ωB97M-V": 0.36, "PBE0-D3(BJ)": 0.63, "r²SCAN-D4": 0.71, "B2GP-PLYP-D3(BJ)": -0.12}, {"member": "Pt(C2H4)(CO)3", "note": "Pt(C2H4)(CO)3⁻ has 2 stretched or broken Pt–C bonds (3.97, 4.10 Å). Without the long bonds, its pieces are C3O3Pt (Hirshfeld charge -0.92) and C2H4 (Hirshfeld charge -0.08). So this value isn't comparable with an intact ion's.", "ωB97M-V": 0.91, "PBE0-D3(BJ)": 1.17, "r²SCAN-D4": 1.34, "B2GP-PLYP-D3(BJ)": 1.02}], "agreement": {"margin": 0.05, "all methods": {"on_each_member's_sign": {"agree": 4, "disagree": 1}, "on_each_pair's_order": {"agree": 9, "disagree": 0, "too_close_to_tell": 1}}, "PBE0-D3(BJ) against ωB97M-V": {"on_each_member's_sign": {"agree": 5, "disagree": 0}, "on_each_pair's_order": {"agree": 9, "disagree": 0, "too_close_to_tell": 1}, "mean_difference": 0.204, "mean_absolute_difference_as_percent_of_the_mean_size": 16.9, "mean_absolute_difference_in_changes_between_members_as_percent_of_their_mean_size": 11.6}, "r²SCAN-D4 against ωB97M-V": {"on_each_member's_sign": {"agree": 5, "disagree": 0}, "on_each_pair's_order": {"agree": 10, "disagree": 0}, "mean_difference": 0.368, "mean_absolute_difference_as_percent_of_the_mean_size": 30.5, "mean_absolute_difference_in_changes_between_members_as_percent_of_their_mean_size": 22.3}, "B2GP-PLYP-D3(BJ) against ωB97M-V": {"on_each_member's_sign": {"agree": 4, "disagree": 1}, "on_each_pair's_order": {"agree": 10, "disagree": 0}, "mean_difference": 0.042, "mean_absolute_difference_as_percent_of_the_mean_size": 19.4, "mean_absolute_difference_in_changes_between_members_as_percent_of_their_mean_size": 44.9}}}, {"quantity": "the peak of the total cross section for ionisation by electrons, in Å²", "methods_and_checks": ["The binary-encounter-Bethe (BEB) model, on PySCF's Hartree–Fock orbitals with its threshold moved to DFT's ionisation energy, or on G₀W₀'s levels from ωB97X-D3(BJ). Both have core potentials beyond Ne. On 1 measured peak cross section of a transition metal's compound, BEB on Hartree–Fock's levels is off by 0.30 Å² (2.0%), but that is too few to judge."], "members": [{"member": "Mo(C2H4)(CO)3", "BEB on Hartree–Fock's levels": 18.6, "BEB on G₀W₀'s levels": 21.6}, {"member": "Fe(C2H4)(CO)3", "note": "The methods disagree on the spin of Fe(C2H4)(CO)3: the singlet is lower in B2GP-PLYP-D3(BJ), by up to 1.22 eV. The relaxed Fe(C2H4)(CO)3 is taken as the triplet in every method. In the reference determinant of B2GP-PLYP-D3(BJ), Fe(C2H4)(CO)3 is a mixture of spins (⟨S²⟩ is 2.67, against 2.00 for a pure triplet), which makes B2GP-PLYP-D3(BJ) less sure.", "BEB on Hartree–Fock's levels": 15.3, "BEB on G₀W₀'s levels": 19.0}, {"member": "Ru(C2H4)(CO)3", "BEB on Hartree–Fock's levels": 17.7, "BEB on G₀W₀'s levels": 20.9}, {"member": "Ni(C2H4)(CO)3", "BEB on Hartree–Fock's levels": 15.3, "BEB on G₀W₀'s levels": 18.5}, {"member": "Pt(C2H4)(CO)3", "BEB on Hartree–Fock's levels": 18.2, "BEB on G₀W₀'s levels": 21.5}], "agreement": {"BEB on G₀W₀'s levels against BEB on Hartree–Fock's levels": {"on_each_member's_sign": {"agree": 5, "disagree": 0}, "on_each_pair's_order": {"agree": 9, "disagree": 0, "too_close_to_tell": 1}, "mean_difference": 3.28, "mean_absolute_difference_as_percent_of_the_mean_size": 19.3, "mean_absolute_difference_in_changes_between_members_as_percent_of_their_mean_size": 15.8}}}, {"quantity": "the mean static electronic polarisability, in Å³", "methods_and_checks": ["ωB97M-V without its VV10 term, in PySCF, with all electrons in x2c-TZVPPall and diffuse functions. The polarisability is the electronic part alone, from the dipole in small static fields. The check that follows covers only the members that are marked as within it. On 16 measured polarisabilities (of hydrides, halides, three metallocenes and OsO4), ωB97M-V is off by a mean of 0.31 Å³ (3.6%), which passes the limit of 6% that was set beforehand, as do its trends."], "members": [{"member": "Mo(C2H4)(CO)3", "ωB97M-V": 17.7}, {"member": "Fe(C2H4)(CO)3", "note": "The methods disagree on the spin of Fe(C2H4)(CO)3: the singlet is lower in B2GP-PLYP-D3(BJ), by up to 1.22 eV. The relaxed Fe(C2H4)(CO)3 is taken as the triplet in every method. In the reference determinant of B2GP-PLYP-D3(BJ), Fe(C2H4)(CO)3 is a mixture of spins (⟨S²⟩ is 2.67, against 2.00 for a pure triplet), which makes B2GP-PLYP-D3(BJ) less sure.", "ωB97M-V": 16.0}, {"member": "Ru(C2H4)(CO)3", "ωB97M-V": 16.3}, {"member": "Ni(C2H4)(CO)3", "ωB97M-V": 14.5}, {"member": "Pt(C2H4)(CO)3", "ωB97M-V": 16.0}]}]}